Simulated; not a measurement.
{"formula": "BaNi2P2", "space_group": "I4/mmm", "property": "core-level binding energy in X-ray photoemission", "of": {"line": "Ni 2p3/2"}, "method": {"name": "HSE06 without the valence electrons' spin–orbit coupling, with a core electron lifted to the Fermi level on one atom in a supercell of 45 atoms, and the valence electrons relaxed (ΔSCF)", "program": "dft", "known_error": "In our tests without moments, this calculation in HSE06 put 15 measured lines of elements past Ti too low by 0.4 to 2.8 eV, so only differences between one element's crystals should be set against measurements."}, "notes": ["The energies are the calculation's own, with no measured line to set their scale. In the supercell, the DFT code's search for a lower state of the electrons was off. Satellites, vibrations and surfaces are left out."], "values": {"binding_energy_from_the_fermi_level_eV": 850.69, "counted_from": "the Fermi level"}, "structure": {"cell": {"a": 3.906, "c": 12.024}, "sites": [["Ba", "2a", 0, 0, 0], ["Ni", "4d", 0, 0.5, 0.25], ["P", "4e", 0, 0, 0.3398]], "relaxed_in": "r²SCAN", "starting_structure": "a calculated one from the Materials Project"}, "ground_state": {"method": "r²SCAN", "program": "dft", "energy_above_hull_meV_per_atom": 0, "magnetic_order": "none"}, "notes_on_the_results": {"notes": ["The same calculation in plain r²SCAN gives 856.16 eV. Part of that difference is the core's own, and alike in all of the element's crystals."]}, "run_times": {"this_property": ["HSE06 single point (5 atoms, 243 k-points): 24 s on 16 vCPUs (AMD EPYC).", "HSE06 ΔSCF core-level binding energy from a ground state and a spin-polarised core-hole run (45 atoms, 3×3×3 k-mesh): 17 min on 32 vCPUs (AMD EPYC).", "r²SCAN single point (5 atoms, 243 k-points): 3 s on 4 vCPUs (AMD EPYC).", "r²SCAN ΔSCF core-level binding energy from a ground state and a spin-polarised core-hole run (45 atoms, 3×3×3 k-mesh): 84 s on 16 vCPUs (AMD EPYC).", "Together these used 9.7 vCPU-hours."]}}